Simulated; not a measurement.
{"formula": "Tb3Ga5O12", "space_group": "Ia-3d", "property": "band gap", "method": {"name": "HSE06, without phonons or spin–orbit coupling", "program": "our DFT code", "known_error": "In our tests on crystals other than halides to which it gave 4 to 6 eV, HSE06 missed 14 measured band gaps by 0.4 eV on average, nearly always too narrow, and 28 edges of absorption by as much, either way."}, "notes": ["Real 4f levels can lie within the gap, and absorb light below it.", "The remaining notes are on the crystal's structure and ground state.", "Tb is calculated as trivalent, with its 4f electrons held in the core, so their moment and levels are left out. Its PAW file is pslibrary's, regenerated with an added f projector that was set by agreement with VASP."], "values": {"band_gap_eV": 5.25, "gap_type": "direct", "valence_top_at": "Γ", "conduction_bottom_at": "Γ", "least_direct_gap_eV": 5.25}, "structure": {"cell": {"a": 12.304}, "sites": [["Tb", "24c", 0.125, 0, 0.25], ["Ga", "16a", 0, 0, 0], ["Ga", "24d", 0.375, 0, 0.25], ["O", "96h", 0.028, 0.0551, 0.6497]], "relaxed_in": "r²SCAN", "starting_structure": "a calculated one from the Materials Project"}, "ground_state": {"method": "r²SCAN", "program": "our DFT code", "energy_above_hull_meV_per_atom": 0, "band_gap_eV": 4.17, "magnetic_order_without_4f_moments": "none"}, "notes_on_the_results": {"notes": ["The remaining notes are on the crystal's structure and ground state.", "Tb's filled 4f level can really lie above the anions' bands, and narrow the gap greatly. Tb₂O₃'s measured optical gap is 3.8 eV (quoted by Gillen et al., arXiv:1208.0503), while in our test HSE06 gave 5.1 with Tb's 4f shell frozen."]}, "run_times": {"this_property": ["Our DFT code, HSE06 single point with band energies (80 atoms, 2×2×2 k-mesh, bands at 1 k-point): 6.1 min on 32 vCPUs (Intel Xeon)."]}}